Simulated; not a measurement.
{"formula": "Au4SnSb2", "space_group": "C2/c", "property": "Mössbauer parameters", "of": {"nucleus": "197Au"}, "method": {"name": "r²SCAN", "program": "dft", "known_error": "Those of linear gold(I) were 11 to 38% too small, and those of square-planar gold(III) up to 1.9 mm/s off, most of all where the measured one is near zero."}, "notes": ["Spin–orbit coupling is left out, which can move the gradients at and beside Au, Sn and Sb. In our tests it moved some heavy elements' by next to nothing, and Bi's in Bi₂Se₃ by over half."], "values": {"sites": {"Au1": {"isomer_shift_mm_per_s": null, "quadrupole_splitting_mm_per_s": 1.6, "Vzz_1e21_V_per_m2": 14.3, "asymmetry": 0.59, "Vzz_axis": "at 75° to its shortest bond (to Sb)"}, "Au2": {"isomer_shift_mm_per_s": null, "quadrupole_splitting_mm_per_s": 1.97, "Vzz_1e21_V_per_m2": 17.7, "asymmetry": 0.56, "Vzz_axis": "at 72° to its shortest bond (to Sb)"}}}, "structure": {"cell": {"a": 13.299, "b": 6.71, "c": 7.222, "beta": 105.39}, "sites": [["Au", "8f", 0.0918, 0.0211, 0.1628], ["Au", "8f", 0.1004, 0.3231, 0.4387], ["Sn", "4e", 0, 0.6659, 0.25], ["Sb", "8f", 0.2125, 0.3689, 0.1453]], "relaxed_in": "r²SCAN", "starting_structure": "a calculated one from the Alexandria database"}, "ground_state": {"method": "r²SCAN", "program": "dft", "energy_above_hull_meV_per_atom": 56, "magnetic_order": "none"}, "notes_on_the_results": {"notes": ["The parameters are for atoms at rest. Velocities are for the γ ray of 77.3 keV. The splitting has the sign of eQVzz, for the ground level's tabulated quadrupole moment Q of +547 mb (Stone, IAEA, INDC(NDS)-0833, 2021). A site's number counts its element's sites in the structure's order.", "At Au1 the isomer shift comes out as +1.19 mm/s.", "At Au2 the isomer shift comes out as +2.01 mm/s.", "By Löwdin's projections in the DFT code, Au1's d orbitals hold 9.69 electrons, and dxy + dx²−y² − (dxz + dyz)/2 − dz² is −0.03, with z along the axis of Vzz; Au2's d orbitals hold 9.67 electrons, and dxy + dx²−y² − (dxz + dyz)/2 − dz² is −0.06, with z along the axis of Vzz. These counts move charge from anions to cations, so they compare only between sites with like neighbours, and to about 0.03 electron. A positive imbalance makes Vzz more positive, but uneven p orbitals, which aren't counted, often outweigh it.", "The isomer shift is against a source in Pt, from the density at the nucleus by a straight line that is fitted to the measured shifts of 12 sites. It misses those by nearly a fifth of their range, so the shift isn't given as a value."]}, "run_times": {"this_property": ["r²SCAN single point with electric field gradients (14 atoms, 640 k-points): 2.1 min on 16 vCPUs (Intel Xeon).", "r²SCAN single point with electric field gradients on a coarser k-mesh as a check (14 atoms, 288 k-points): 2.2 min on 4 vCPUs (Intel Xeon).", "r²SCAN single point (14 atoms, 300 k-points): 28 s on 16 vCPUs (AMD EPYC).", "Together these used 51 vCPU-minutes."]}}